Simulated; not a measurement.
{"material": "amorphous Zr₀.₆Sc₀.₄O₁.₈ on 4H-SiC", "family": "amorphous insulators on GaN and silicon carbide", "design": {"channel": "4H-SiC", "host": "Zr", "guest": "Sc", "share": 0.4, "nitrogen": 0}, "what": "one periodic stack of amorphous Zr₀.₆Sc₀.₄O₁.₈ and 4H-SiC(0001), with two interfaces", "formula": "Sc14Zr21C120H24O75Si120", "method": "Quenched from the melt with the learned potential PET-MAD, and partly relaxed in r²SCAN with the channel's inner planes held. The barriers use this stack's line-up, HSE06 edges for the channel, and dielectric-dependent PBE0 edges for the vibrating glass. The channel is two mirrored halves, whose backs are capped with hydrogen and face each other across a gap.", "check_against_measurements": {"summary": "Barriers for holes were compared with 18 photoemission values from three groups, mostly of simple oxides on GaN. A change of insulator within one group's values was 0.63 eV off, against 1.03 eV for predicting no change, but among the metal oxides alone it was hardly better than predicting no change. Barriers for electrons failed the same check (1.6 eV off, no better than no change), and oxynitrides, the interface's own dipole and the other properties are unchecked.", "properties": {"barrier for holes": {"bar": "missed, with an error in a change of 0.63 eV, where 0.5 was allowed and predicting no change gives 1.03", "least_change_taken_as_resolved": "0.65 eV"}}, "failed": {"barrier for electrons": "an error in a change of 1.63 eV, against a bar of 0.50 and 1.60 for predicting no change"}}, "known_limit": "Against 12 measured cases on GaN and SiC, ten of this method's conduction edges were within about 0.8 eV, as often high as low. MgO's was about 3 eV too low, and that of an oxide of Al and Ti 1.5 eV too high. So a change in the barrier for electrons between insulators was no better than predicting none.", "caveats": ["By our own rule, a cell is partly crystallised if its cations' strongest Bragg peak is over half a perfect crystal's. Glassy ones have 0.15 to 0.4 of it, and some lie between.", "The hybrid's gaps of these glasses can miss those of real films by about 2 eV either way. Silica's is 9.9 eV against a measured 8.9 (Afanas'ev and Stesmans, 2000), and MgO's barriers on GaN are 2.3 eV for holes and 0.1 for electrons, against a measured 1.2 and 2.8 (Supardan and colleagues, 2019)."], "quench_ps": 13.8, "partly_crystallised": false, "strongest_bragg_peak_of_the_cations": 0.318, "barriers_ev": {"electrons": 0.24, "holes": 2.316}, "r2scan_gap_at_one_k_point_ev": 2.407, "largest_force_left_ev_angstrom": 0.084, "structure_from_learned_potential": {"lattice_angstrom": [[9.228, 5.328, 0.0], [-9.228, 5.328, 0.0], [0.0, 0.0, 43.875]], "sites_fractional": [["Si", 0.0001, 0.4983, 0.6254], ["Si", 0.164, 0.8304, 0.625], ["Si", 0.0027, 0.9995, 0.6256], ["Si", 0.1644, 0.3311, 0.6256], ["Si", 0.3367, 0.6634, 0.6253], ["Si", 0.3339, 0.1633, 0.6264], ["Si", 0.5012, 0.4939, 0.6243], ["Si", 0.6675, 0.8345, 0.6238], ["Si", 0.4988, 0.9971, 0.6247], ["Si", 0.6682, 0.3278, 0.624], ["Si", 0.8294, 0.6637, 0.6246], ["Si", 0.831, 0.1633, 0.6253], ["C", 0.1688, 0.6651, 0.6113], ["C", 0.3317, 0.9972, 0.611], ["C", 0.1683, 0.1663, 0.6113], ["C", 0.3334, 0.4955, 0.611], ["C", 0.4993, 0.831, 0.6102], ["C", 0.5, 0.3285, 0.6106], ["C", 0.6638, 0.6648, 0.6102], ["C", 0.8359, 0.9997, 0.6108], ["C", 0.6666, 0.1617, 0.6099], ["C", 0.8339, 0.4983, 0.6104], ["C", 0.9984, 0.8317, 0.6106], ["C", 0.998, 0.3306, 0.611], ["Si", 0.1672, 0.6666, 0.5677], ["Si", 0.3329, 0.9996, 0.5676], ["Si", 0.1671, 0.1667, 0.5678], ["Si", 0.3332, 0.499, 0.5675], ["Si", 0.4995, 0.8328, 0.5672], ["Si", 0.4995, 0.3322, 0.5674], ["Si", 0.666, 0.6663, 0.5672], ["Si", 0.834, 0.0002, 0.5674], ["Si", 0.6669, 0.1658, 0.5671], ["Si", 0.8337, 0.4998, 0.5674], ["Si", 0.9997, 0.8333, 0.5675], ["Si", 0.9993, 0.3327, 0.5676], ["C", 0.1667, 0.5, 0.553], ["C", 0.3333, 0.8333, 0.553], ["C", 0.1667, 1.0, 0.553], ["C", 0.3333, 0.3333, 0.553], ["C", 0.5, 0.6667, 0.553], ["C", 0.5, 0.1667, 0.553], ["C", 0.6667, 0.5, 0.553], ["C", 0.8333, 0.8333, 0.553], ["C", 0.6667, 1.0, 0.553], ["C", 0.8333, 0.3333, 0.553], ["C", 0.0, 0.6667, 0.553], ["C", 0.0, 0.1667, 0.553], ["Si", 0.1667, 0.5, 0.5098], ["Si", 0.3333, 0.8333, 0.5098], ["Si", 0.1667, 1.0, 0.5098], ["Si", 0.3333, 0.3333, 0.5098], ["Si", 0.5, 0.6667, 0.5098], ["Si", 0.5, 0.1667, 0.5098], ["Si", 0.6667, 0.5, 0.5098], ["Si", 0.8333, 0.8333, 0.5098], ["Si", 0.6667, 1.0, 0.5098], ["Si", 0.8333, 0.3333, 0.5098], ["Si", 0.0, 0.6667, 0.5098], ["Si", 0.0, 0.1667, 0.5098], ["C", 0.1667, 0.6667, 0.4954], ["C", 0.3333, 0.0, 0.4954], ["C", 0.1667, 0.1667, 0.4954], ["C", 0.3333, 0.5, 0.4954], ["C", 0.5, 0.8333, 0.4954], ["C", 0.5, 0.3333, 0.4954], ["C", 0.6667, 0.6667, 0.4954], ["C", 0.8333, 0.0, 0.4954], ["C", 0.6667, 0.1667, 0.4954], ["C", 0.8333, 0.5, 0.4954], ["C", 0.0, 0.8333, 0.4954], ["C", 0.0, 0.3333, 0.4954], ["Si", 0.1667, 0.6667, 0.4524], ["Si", 0.3333, 0.0, 0.4524], ["Si", 0.1667, 0.1667, 0.4524], ["Si", 0.3333, 0.5, 0.4524], ["Si", 0.5, 0.8333, 0.4524], ["Si", 0.5, 0.3333, 0.4524], ["Si", 0.6667, 0.6667, 0.4524], ["Si", 0.8333, 0.0, 0.4524], ["Si", 0.6667, 0.1667, 0.4524], ["Si", 0.8333, 0.5, 0.4524], ["Si", 0.0, 0.8333, 0.4524], ["Si", 0.0, 0.3333, 0.4524], ["C", 1.0, 0.5, 0.4382], ["C", 0.1667, 0.8333, 0.4382], ["C", 0.0, 0.0, 0.4382], ["C", 0.1667, 0.3333, 0.4382], ["C", 0.3333, 0.6667, 0.4382], ["C", 0.3333, 0.1667, 0.4382], ["C", 0.5, 0.5, 0.4382], ["C", 0.6667, 0.8333, 0.4382], ["C", 0.5, 1.0, 0.4382], ["C", 0.6667, 0.3333, 0.4382], ["C", 0.8333, 0.6667, 0.4382], ["C", 0.8333, 0.1667, 0.4382], ["Si", 1.0, 0.5, 0.395], ["Si", 0.1667, 0.8333, 0.395], ["Si", 0.0, 0.0, 0.395], ["Si", 0.1667, 0.3333, 0.395], ["Si", 0.3333, 0.6667, 0.395], ["Si", 0.3333, 0.1667, 0.395], ["Si", 0.5, 0.5, 0.395], ["Si", 0.6667, 0.8333, 0.395], ["Si", 0.5, 1.0, 0.395], ["Si", 0.6667, 0.3333, 0.395], ["Si", 0.8333, 0.6667, 0.395], ["Si", 0.8333, 0.1667, 0.395], ["C", 0.1667, 0.6667, 0.3807], ["C", 0.3333, 0.0, 0.3807], ["C", 0.1667, 0.1667, 0.3807], ["C", 0.3333, 0.5, 0.3807], ["C", 0.5, 0.8333, 0.3807], ["C", 0.5, 0.3333, 0.3807], ["C", 0.6667, 0.6667, 0.3807], ["C", 0.8333, 0.0, 0.3807], ["C", 0.6667, 0.1667, 0.3807], ["C", 0.8333, 0.5, 0.3807], ["C", 0.0, 0.8333, 0.3807], ["C", 0.0, 0.3333, 0.3807], ["H", 0.1667, 0.6667, 0.3563], ["H", 0.3333, 0.0, 0.3563], ["H", 0.1667, 0.1667, 0.3563], ["H", 0.3333, 0.5, 0.3563], ["H", 0.5, 0.8333, 0.3563], ["H", 0.5, 0.3333, 0.3563], ["H", 0.6667, 0.6667, 0.3563], ["H", 0.8333, 0.0, 0.3563], ["H", 0.6667, 0.1667, 0.3563], ["H", 0.8333, 0.5, 0.3563], ["H", 0.0, 0.8333, 0.3563], ["H", 0.0, 0.3333, 0.3563], ["Si", 0.9973, 0.5026, 0.9992], ["Si", 0.1706, 0.8389, 0.9987], ["Si", 0.0025, 0.0032, 0.9999], ["Si", 0.1676, 0.3388, 0.9995], ["Si", 0.3352, 0.6675, 0.9999], ["Si", 0.3359, 0.173, 0.0009], ["Si", 0.5024, 0.5026, 0.0005], ["Si", 0.6652, 0.8374, 0.9998], ["Si", 0.4994, 0.0023, 0.001], ["Si", 0.667, 0.337, 0.0004], ["Si", 0.8352, 0.6724, 0.0007], ["Si", 0.8357, 0.1702, 0.9991], ["C", 0.1673, 0.6689, 0.0127], ["C", 0.3339, 0.004, 0.0148], ["C", 0.1664, 0.1711, 0.0139], ["C", 0.3344, 0.5017, 0.0144], ["C", 0.4991, 0.8344, 0.0148], ["C", 0.5022, 0.3371, 0.015], ["C", 0.6674, 0.6714, 0.014], ["C", 0.8347, 0.0029, 0.0137], ["C", 0.669, 0.1697, 0.0136], ["C", 0.8338, 0.5039, 0.0147], ["C", 0.0034, 0.8378, 0.014], ["C", 0.0004, 0.337, 0.0137], ["Si", 0.1667, 0.6672, 0.0567], ["Si", 0.3331, 0.0004, 0.0574], ["Si", 0.1663, 0.1674, 0.0572], ["Si", 0.3333, 0.5002, 0.0574], ["Si", 0.4997, 0.8331, 0.0575], ["Si", 0.5005, 0.334, 0.0576], ["Si", 0.6667, 0.6675, 0.0573], ["Si", 0.8336, 0.0005, 0.0571], ["Si", 0.6673, 0.1673, 0.0571], ["Si", 0.8335, 0.5006, 0.0574], ["Si", 0.001, 0.8343, 0.0572], ["Si", 1.0, 0.3339, 0.057], ["C", 0.1667, 0.5, 0.0716], ["C", 0.3333, 0.8333, 0.0716], ["C", 0.1667, 1.0, 0.0716], ["C", 0.3333, 0.3333, 0.0716], ["C", 0.5, 0.6667, 0.0716], ["C", 0.5, 0.1667, 0.0716], ["C", 0.6667, 0.5, 0.0716], ["C", 0.8333, 0.8333, 0.0716], ["C", 0.6667, 1.0, 0.0716], ["C", 0.8333, 0.3333, 0.0716], ["C", 0.0, 0.6667, 0.0716], ["C", 0.0, 0.1667, 0.0716], ["Si", 0.1667, 0.5, 0.1148], ["Si", 0.3333, 0.8333, 0.1148], ["Si", 0.1667, 1.0, 0.1148], ["Si", 0.3333, 0.3333, 0.1148], ["Si", 0.5, 0.6667, 0.1148], ["Si", 0.5, 0.1667, 0.1148], ["Si", 0.6667, 0.5, 0.1148], ["Si", 0.8333, 0.8333, 0.1148], ["Si", 0.6667, 1.0, 0.1148], ["Si", 0.8333, 0.3333, 0.1148], ["Si", 0.0, 0.6667, 0.1148], ["Si", 0.0, 0.1667, 0.1148], ["C", 0.1667, 0.6667, 0.1291], ["C", 0.3333, 0.0, 0.1291], ["C", 0.1667, 0.1667, 0.1291], ["C", 0.3333, 0.5, 0.1291], ["C", 0.5, 0.8333, 0.1291], ["C", 0.5, 0.3333, 0.1291], ["C", 0.6667, 0.6667, 0.1291], ["C", 0.8333, 0.0, 0.1291], ["C", 0.6667, 0.1667, 0.1291], ["C", 0.8333, 0.5, 0.1291], ["C", 0.0, 0.8333, 0.1291], ["C", 0.0, 0.3333, 0.1291], ["Si", 0.1667, 0.6667, 0.1722], ["Si", 0.3333, 0.0, 0.1722], ["Si", 0.1667, 0.1667, 0.1722], ["Si", 0.3333, 0.5, 0.1722], ["Si", 0.5, 0.8333, 0.1722], ["Si", 0.5, 0.3333, 0.1722], ["Si", 0.6667, 0.6667, 0.1722], ["Si", 0.8333, 0.0, 0.1722], ["Si", 0.6667, 0.1667, 0.1722], ["Si", 0.8333, 0.5, 0.1722], ["Si", 0.0, 0.8333, 0.1722], ["Si", 0.0, 0.3333, 0.1722], ["C", 1.0, 0.5, 0.1864], ["C", 0.1667, 0.8333, 0.1864], ["C", 0.0, 0.0, 0.1864], ["C", 0.1667, 0.3333, 0.1864], ["C", 0.3333, 0.6667, 0.1864], ["C", 0.3333, 0.1667, 0.1864], ["C", 0.5, 0.5, 0.1864], ["C", 0.6667, 0.8333, 0.1864], ["C", 0.5, 1.0, 0.1864], ["C", 0.6667, 0.3333, 0.1864], ["C", 0.8333, 0.6667, 0.1864], ["C", 0.8333, 0.1667, 0.1864], ["Si", 1.0, 0.5, 0.2295], ["Si", 0.1667, 0.8333, 0.2295], ["Si", 0.0, 0.0, 0.2295], ["Si", 0.1667, 0.3333, 0.2295], ["Si", 0.3333, 0.6667, 0.2295], ["Si", 0.3333, 0.1667, 0.2295], ["Si", 0.5, 0.5, 0.2295], ["Si", 0.6667, 0.8333, 0.2295], ["Si", 0.5, 1.0, 0.2295], ["Si", 0.6667, 0.3333, 0.2295], ["Si", 0.8333, 0.6667, 0.2295], ["Si", 0.8333, 0.1667, 0.2295], ["C", 0.1667, 0.6667, 0.2439], ["C", 0.3333, 0.0, 0.2439], ["C", 0.1667, 0.1667, 0.2439], ["C", 0.3333, 0.5, 0.2439], ["C", 0.5, 0.8333, 0.2439], ["C", 0.5, 0.3333, 0.2439], ["C", 0.6667, 0.6667, 0.2439], ["C", 0.8333, 0.0, 0.2439], ["C", 0.6667, 0.1667, 0.2439], ["C", 0.8333, 0.5, 0.2439], ["C", 0.0, 0.8333, 0.2439], ["C", 0.0, 0.3333, 0.2439], ["H", 0.1667, 0.6667, 0.2683], ["H", 0.3333, 0.0, 0.2683], ["H", 0.1667, 0.1667, 0.2683], ["H", 0.3333, 0.5, 0.2683], ["H", 0.5, 0.8333, 0.2683], ["H", 0.5, 0.3333, 0.2683], ["H", 0.6667, 0.6667, 0.2683], ["H", 0.8333, 0.0, 0.2683], ["H", 0.6667, 0.1667, 0.2683], ["H", 0.8333, 0.5, 0.2683], ["H", 0.0, 0.8333, 0.2683], ["H", 0.0, 0.3333, 0.2683], ["O", 0.3695, 0.5129, 0.7166], ["Sc", 0.2029, 0.76, 0.7499], ["O", 0.6758, 0.4871, 0.898], ["O", 0.6717, 0.3493, 0.9631], ["O", 0.3132, 0.1862, 0.7802], ["O", 0.6644, 0.8416, 0.6615], ["Zr", 0.1404, 0.0266, 0.804], ["O", 0.3425, 0.3195, 0.9031], ["O", 0.1738, 0.4314, 0.9011], ["O", 0.9635, 0.7153, 0.8942], ["Sc", 0.8317, 0.03, 0.8117], ["O", 0.2467, 0.5865, 0.7586], ["O", 0.8186, 0.6586, 0.6612], ["Zr", 0.4963, 0.3521, 0.8709], ["O", 0.7503, 0.8359, 0.8415], ["O", 0.1047, 0.8767, 0.84], ["O", 0.8754, 0.446, 0.8263], ["O", 0.2426, 0.6929, 0.8165], ["O", 0.8682, 0.2157, 0.7927], ["Zr", 0.2839, 0.3181, 0.7405], ["Zr", 0.5425, 0.6688, 0.6883], ["O", 0.0807, 0.6223, 0.8596], ["Zr", 0.1991, 0.8547, 0.8808], ["Zr", 0.4753, 0.1338, 0.7559], ["Sc", 0.0485, 0.3943, 0.7666], ["O", 0.8802, 0.4097, 0.9064], ["O", 0.0108, 0.0717, 0.8418], ["Sc", 0.3377, 0.3715, 0.8113], ["O", 0.612, 0.962, 0.9054], ["O", 0.1812, 0.8537, 0.9614], ["O", 0.5001, 0.8143, 0.7129], ["O", 0.6539, 0.3285, 0.7767], ["O", 0.9975, 0.8281, 0.7167], ["Zr", 0.8539, 0.5069, 0.8686], ["O", 0.7802, 0.4971, 0.7135], ["O", 0.8417, 0.6615, 0.8391], ["O", 0.3028, 0.977, 0.729], ["O", 0.6662, 0.8538, 0.9623], ["Sc", 0.2144, 0.0267, 0.9377], ["O", 0.7992, 0.683, 0.7772], ["O", 0.4924, 0.9918, 0.9644], ["O", 0.5133, 0.4907, 0.6626], ["O", 0.3325, 0.1821, 0.9642], ["O", 0.6165, 0.1398, 0.7249], ["Sc", 0.1786, 0.5173, 0.6919], ["Sc", 0.7904, 0.5093, 0.7575], ["O", 0.4575, 0.2947, 0.7287], ["Zr", 0.8376, 0.9916, 0.9355], ["O", 0.1367, 0.854, 0.7842], ["Sc", 0.8572, 0.8556, 0.7415], ["Zr", 0.9921, 0.1591, 0.6923], ["O", 0.6237, 0.8286, 0.7903], ["O", 0.9935, 0.5614, 0.7717], ["O", 0.004, 0.0025, 0.9613], ["O", 0.5048, 0.9968, 0.6617], ["Zr", 0.1438, 0.2253, 0.8762], ["O", 0.8367, 0.6728, 0.9635], ["Zr", 0.3541, 0.4843, 0.9327], ["Sc", 0.5538, 0.0688, 0.8746], ["O", 0.1704, 0.3577, 0.9616], ["Zr", 0.6373, 0.0139, 0.6953], ["O", 0.5336, 0.4915, 0.8386], ["Sc", 0.7128, 0.2466, 0.812], ["Sc", 0.0, 0.3464, 0.9312], ["O", 0.4615, 0.6597, 0.9059], ["Zr", 0.042, 0.6702, 0.8137], ["Zr", 0.8025, 0.5095, 0.9369], ["O", 0.8268, 0.1504, 0.6637], ["O", 0.2628, 0.7263, 0.9017], ["O", 0.3695, 0.0025, 0.9096], ["O", 0.3777, 0.9288, 0.8528], ["O", 0.3487, 0.649, 0.6628], ["O", 0.8243, 0.0109, 0.7173], ["O", 0.5043, 0.0812, 0.7997], ["O", 0.9681, 0.1618, 0.9063], ["O", 0.332, 0.1538, 0.664], ["Zr", 0.6632, 0.6668, 0.8098], ["O", 0.4129, 0.8563, 0.7669], ["O", 0.148, 0.83, 0.6625], ["Zr", 0.4559, 0.876, 0.8129], ["O", 0.6536, 0.699, 0.7272], ["O", 0.1797, 0.3223, 0.7799], ["O", 0.1202, 0.0084, 0.894], ["O", 0.6295, 0.2741, 0.8593], ["Zr", 0.462, 0.6948, 0.7538], ["Zr", 0.4271, 0.843, 0.9322], ["O", 0.8503, 0.1709, 0.9611], ["O", 0.4756, 0.5372, 0.7825], ["O", 0.9569, 0.9828, 0.7826], ["O", 0.0689, 0.3356, 0.723], ["O", 0.9786, 0.4928, 0.9616], ["O", 0.215, 0.3997, 0.8449], ["O", 0.4592, 0.717, 0.8453], ["O", 0.148, 0.3323, 0.6633], ["O", 0.0108, 0.5066, 0.6628], ["O", 0.7936, 0.8489, 0.9015], ["Sc", 0.9598, 0.6459, 0.6892], ["O", 0.4974, 0.5008, 0.9633], ["Zr", 0.9234, 0.8529, 0.8666], ["Zr", 0.2582, 0.5938, 0.8636], ["Zr", 0.1918, 0.9912, 0.694], ["O", 0.1293, 0.6519, 0.7119], ["O", 0.308, 0.2132, 0.845], ["O", 0.0178, 0.0155, 0.6635], ["O", 0.3451, 0.6635, 0.9619], ["Sc", 0.5921, 0.3807, 0.6914], ["Sc", 0.613, 0.8091, 0.8774], ["O", 0.6673, 0.3135, 0.6605], ["O", 0.6626, 0.0348, 0.8398], ["O", 0.1485, 0.1375, 0.7174]]}, "structure_after_r2scan": {"lattice_angstrom": [[9.228, 5.328, 0.0], [-9.228, 5.328, 0.0], [0.0, 0.0, 43.875]], "sites_fractional": [["Si", 0.9994, 0.4988, 0.625], ["Si", 0.1635, 0.83, 0.6248], ["Si", 0.0019, 0.9997, 0.6252], ["Si", 0.1635, 0.3314, 0.6255], ["Si", 0.3367, 0.6627, 0.6252], ["Si", 0.3349, 0.1629, 0.6266], ["Si", 0.5007, 0.4923, 0.6247], ["Si", 0.6658, 0.8323, 0.624], ["Si", 0.4983, 0.9963, 0.6237], ["Si", 0.67, 0.3295, 0.6229], ["Si", 0.8301, 0.6656, 0.624], ["Si", 0.829, 0.1624, 0.6248], ["C", 0.1688, 0.665, 0.6113], ["C", 0.3311, 0.9968, 0.6109], ["C", 0.1688, 0.1667, 0.6116], ["C", 0.3331, 0.4947, 0.611], ["C", 0.4991, 0.8303, 0.61], ["C", 0.5, 0.3279, 0.6105], ["C", 0.6629, 0.6639, 0.6102], ["C", 0.8344, 0.9984, 0.6109], ["C", 0.6658, 0.1616, 0.6092], ["C", 0.8348, 0.5002, 0.6099], ["C", 0.9989, 0.8327, 0.6103], ["C", 0.9968, 0.3304, 0.611], ["Si", 0.1673, 0.6666, 0.5678], ["Si", 0.3327, 0.9996, 0.5676], ["Si", 0.1675, 0.1669, 0.5679], ["Si", 0.3332, 0.4988, 0.5676], ["Si", 0.4994, 0.8324, 0.5672], ["Si", 0.4993, 0.332, 0.5674], ["Si", 0.6656, 0.6661, 0.5672], ["Si", 0.8336, 0.9997, 0.5675], ["Si", 0.6668, 0.1656, 0.5669], ["Si", 0.834, 0.5003, 0.5672], ["Si", 0.9998, 0.8336, 0.5674], ["Si", 0.999, 0.3326, 0.5676], ["C", 0.1667, 0.5, 0.553], ["C", 0.3333, 0.8333, 0.553], ["C", 0.1667, 1.0, 0.553], ["C", 0.3333, 0.3333, 0.553], ["C", 0.5, 0.6667, 0.553], ["C", 0.5, 0.1667, 0.553], ["C", 0.6667, 0.5, 0.553], ["C", 0.8333, 0.8333, 0.553], ["C", 0.6667, 1.0, 0.553], ["C", 0.8333, 0.3333, 0.553], ["C", 0.0, 0.6667, 0.553], ["C", 0.0, 0.1667, 0.553], ["Si", 0.1667, 0.5, 0.5098], ["Si", 0.3333, 0.8333, 0.5098], ["Si", 0.1667, 1.0, 0.5098], ["Si", 0.3333, 0.3333, 0.5098], ["Si", 0.5, 0.6667, 0.5098], ["Si", 0.5, 0.1667, 0.5098], ["Si", 0.6667, 0.5, 0.5098], ["Si", 0.8333, 0.8333, 0.5098], ["Si", 0.6667, 1.0, 0.5098], ["Si", 0.8333, 0.3333, 0.5098], ["Si", 0.0, 0.6667, 0.5098], ["Si", 0.0, 0.1667, 0.5098], ["C", 0.1667, 0.6667, 0.4954], ["C", 0.3333, 0.0, 0.4954], ["C", 0.1667, 0.1667, 0.4954], ["C", 0.3333, 0.5, 0.4954], ["C", 0.5, 0.8333, 0.4954], ["C", 0.5, 0.3333, 0.4954], ["C", 0.6667, 0.6667, 0.4954], ["C", 0.8333, 0.0, 0.4954], ["C", 0.6667, 0.1667, 0.4954], ["C", 0.8333, 0.5, 0.4954], ["C", 0.0, 0.8333, 0.4954], ["C", 0.0, 0.3333, 0.4954], ["Si", 0.1667, 0.6667, 0.4524], ["Si", 0.3333, 0.0, 0.4524], ["Si", 0.1667, 0.1667, 0.4524], ["Si", 0.3333, 0.5, 0.4524], ["Si", 0.5, 0.8333, 0.4524], ["Si", 0.5, 0.3333, 0.4524], ["Si", 0.6667, 0.6667, 0.4524], ["Si", 0.8333, 0.0, 0.4524], ["Si", 0.6667, 0.1667, 0.4524], ["Si", 0.8333, 0.5, 0.4524], ["Si", 0.0, 0.8333, 0.4524], ["Si", 0.0, 0.3333, 0.4524], ["C", 1.0, 0.5, 0.4382], ["C", 0.1667, 0.8333, 0.4382], ["C", 0.0, 0.0, 0.4382], ["C", 0.1667, 0.3333, 0.4382], ["C", 0.3333, 0.6667, 0.4382], ["C", 0.3333, 0.1667, 0.4382], ["C", 0.5, 0.5, 0.4382], ["C", 0.6667, 0.8333, 0.4382], ["C", 0.5, 1.0, 0.4382], ["C", 0.6667, 0.3333, 0.4382], ["C", 0.8333, 0.6667, 0.4382], ["C", 0.8333, 0.1667, 0.4382], ["Si", 1.0, 0.5, 0.395], ["Si", 0.1667, 0.8333, 0.395], ["Si", 0.0, 0.0, 0.395], ["Si", 0.1667, 0.3333, 0.395], ["Si", 0.3333, 0.6667, 0.395], ["Si", 0.3333, 0.1667, 0.395], ["Si", 0.5, 0.5, 0.395], ["Si", 0.6667, 0.8333, 0.395], ["Si", 0.5, 1.0, 0.395], ["Si", 0.6667, 0.3333, 0.395], ["Si", 0.8333, 0.6667, 0.395], ["Si", 0.8333, 0.1667, 0.395], ["C", 0.1667, 0.6667, 0.3807], ["C", 0.3333, 0.0, 0.3807], ["C", 0.1667, 0.1667, 0.3807], ["C", 0.3333, 0.5, 0.3807], ["C", 0.5, 0.8333, 0.3807], ["C", 0.5, 0.3333, 0.3807], ["C", 0.6667, 0.6667, 0.3807], ["C", 0.8333, 0.0, 0.3807], ["C", 0.6667, 0.1667, 0.3807], ["C", 0.8333, 0.5, 0.3807], ["C", 0.0, 0.8333, 0.3807], ["C", 0.0, 0.3333, 0.3807], ["H", 0.1667, 0.6667, 0.3563], ["H", 0.3333, 0.0, 0.3563], ["H", 0.1667, 0.1667, 0.3563], ["H", 0.3333, 0.5, 0.3563], ["H", 0.5, 0.8333, 0.3563], ["H", 0.5, 0.3333, 0.3563], ["H", 0.6667, 0.6667, 0.3563], ["H", 0.8333, 0.0, 0.3563], ["H", 0.6667, 0.1667, 0.3563], ["H", 0.8333, 0.5, 0.3563], ["H", 0.0, 0.8333, 0.3563], ["H", 0.0, 0.3333, 0.3563], ["Si", 0.9953, 0.5009, 0.999], ["Si", 0.1723, 0.8395, 0.9984], ["Si", 0.0023, 0.0021, 0.0002], ["Si", 0.1648, 0.3367, 0.9999], ["Si", 0.3347, 0.6671, 0.9991], ["Si", 0.3351, 0.1719, 0.0006], ["Si", 0.5011, 0.5016, 0.0001], ["Si", 0.6655, 0.8353, 0.0003], ["Si", 0.5015, 0.0037, 0.0011], ["Si", 0.6659, 0.3358, 0.0005], ["Si", 0.8345, 0.6707, 0.0003], ["Si", 0.8337, 0.167, 0.9996], ["C", 0.1667, 0.6683, 0.0122], ["C", 0.3347, 0.004, 0.0146], ["C", 0.166, 0.1701, 0.014], ["C", 0.3333, 0.5013, 0.014], ["C", 0.4989, 0.8341, 0.0144], ["C", 0.5011, 0.3362, 0.0148], ["C", 0.6669, 0.6691, 0.0141], ["C", 0.8348, 0.0014, 0.0141], ["C", 0.6691, 0.1698, 0.014], ["C", 0.8328, 0.503, 0.0147], ["C", 0.0038, 0.8365, 0.0135], ["C", 0.9985, 0.3356, 0.0138], ["Si", 0.1666, 0.667, 0.0565], ["Si", 0.3332, 0.0004, 0.0574], ["Si", 0.1662, 0.1672, 0.0573], ["Si", 0.3332, 0.5002, 0.0572], ["Si", 0.4994, 0.8328, 0.0573], ["Si", 0.5002, 0.3338, 0.0575], ["Si", 0.6665, 0.6668, 0.0573], ["Si", 0.8338, 0.0003, 0.0573], ["Si", 0.6674, 0.1674, 0.0573], ["Si", 0.8332, 0.5004, 0.0574], ["Si", 0.0011, 0.8339, 0.0571], ["Si", 0.9995, 0.3336, 0.0571], ["C", 0.1667, 0.5, 0.0716], ["C", 0.3333, 0.8333, 0.0716], ["C", 0.1667, 1.0, 0.0716], ["C", 0.3333, 0.3333, 0.0716], ["C", 0.5, 0.6667, 0.0716], ["C", 0.5, 0.1667, 0.0716], ["C", 0.6667, 0.5, 0.0716], ["C", 0.8333, 0.8333, 0.0716], ["C", 0.6667, 1.0, 0.0716], ["C", 0.8333, 0.3333, 0.0716], ["C", 0.0, 0.6667, 0.0716], ["C", 0.0, 0.1667, 0.0716], ["Si", 0.1667, 0.5, 0.1148], ["Si", 0.3333, 0.8333, 0.1148], ["Si", 0.1667, 1.0, 0.1148], ["Si", 0.3333, 0.3333, 0.1148], ["Si", 0.5, 0.6667, 0.1148], ["Si", 0.5, 0.1667, 0.1148], ["Si", 0.6667, 0.5, 0.1148], ["Si", 0.8333, 0.8333, 0.1148], ["Si", 0.6667, 1.0, 0.1148], ["Si", 0.8333, 0.3333, 0.1148], ["Si", 0.0, 0.6667, 0.1148], ["Si", 0.0, 0.1667, 0.1148], ["C", 0.1667, 0.6667, 0.1291], ["C", 0.3333, 0.0, 0.1291], ["C", 0.1667, 0.1667, 0.1291], ["C", 0.3333, 0.5, 0.1291], ["C", 0.5, 0.8333, 0.1291], ["C", 0.5, 0.3333, 0.1291], ["C", 0.6667, 0.6667, 0.1291], ["C", 0.8333, 0.0, 0.1291], ["C", 0.6667, 0.1667, 0.1291], ["C", 0.8333, 0.5, 0.1291], ["C", 0.0, 0.8333, 0.1291], ["C", 0.0, 0.3333, 0.1291], ["Si", 0.1667, 0.6667, 0.1722], ["Si", 0.3333, 0.0, 0.1722], ["Si", 0.1667, 0.1667, 0.1722], ["Si", 0.3333, 0.5, 0.1722], ["Si", 0.5, 0.8333, 0.1722], ["Si", 0.5, 0.3333, 0.1722], ["Si", 0.6667, 0.6667, 0.1722], ["Si", 0.8333, 0.0, 0.1722], ["Si", 0.6667, 0.1667, 0.1722], ["Si", 0.8333, 0.5, 0.1722], ["Si", 0.0, 0.8333, 0.1722], ["Si", 0.0, 0.3333, 0.1722], ["C", 1.0, 0.5, 0.1864], ["C", 0.1667, 0.8333, 0.1864], ["C", 0.0, 0.0, 0.1864], ["C", 0.1667, 0.3333, 0.1864], ["C", 0.3333, 0.6667, 0.1864], ["C", 0.3333, 0.1667, 0.1864], ["C", 0.5, 0.5, 0.1864], ["C", 0.6667, 0.8333, 0.1864], ["C", 0.5, 1.0, 0.1864], ["C", 0.6667, 0.3333, 0.1864], ["C", 0.8333, 0.6667, 0.1864], ["C", 0.8333, 0.1667, 0.1864], ["Si", 1.0, 0.5, 0.2295], ["Si", 0.1667, 0.8333, 0.2295], ["Si", 0.0, 0.0, 0.2295], ["Si", 0.1667, 0.3333, 0.2295], ["Si", 0.3333, 0.6667, 0.2295], ["Si", 0.3333, 0.1667, 0.2295], ["Si", 0.5, 0.5, 0.2295], ["Si", 0.6667, 0.8333, 0.2295], ["Si", 0.5, 1.0, 0.2295], ["Si", 0.6667, 0.3333, 0.2295], ["Si", 0.8333, 0.6667, 0.2295], ["Si", 0.8333, 0.1667, 0.2295], ["C", 0.1667, 0.6667, 0.2439], ["C", 0.3333, 0.0, 0.2439], ["C", 0.1667, 0.1667, 0.2439], ["C", 0.3333, 0.5, 0.2439], ["C", 0.5, 0.8333, 0.2439], ["C", 0.5, 0.3333, 0.2439], ["C", 0.6667, 0.6667, 0.2439], ["C", 0.8333, 0.0, 0.2439], ["C", 0.6667, 0.1667, 0.2439], ["C", 0.8333, 0.5, 0.2439], ["C", 0.0, 0.8333, 0.2439], ["C", 0.0, 0.3333, 0.2439], ["H", 0.1667, 0.6667, 0.2683], ["H", 0.3333, 0.0, 0.2683], ["H", 0.1667, 0.1667, 0.2683], ["H", 0.3333, 0.5, 0.2683], ["H", 0.5, 0.8333, 0.2683], ["H", 0.5, 0.3333, 0.2683], ["H", 0.6667, 0.6667, 0.2683], ["H", 0.8333, 0.0, 0.2683], ["H", 0.6667, 0.1667, 0.2683], ["H", 0.8333, 0.5, 0.2683], ["H", 0.0, 0.8333, 0.2683], ["H", 0.0, 0.3333, 0.2683], ["O", 0.362, 0.5161, 0.7163], ["Sc", 0.1839, 0.753, 0.7527], ["O", 0.6592, 0.4784, 0.899], ["O", 0.6676, 0.3456, 0.9631], ["O", 0.291, 0.1801, 0.7803], ["O", 0.6587, 0.8348, 0.6618], ["Zr", 0.1068, 0.0213, 0.8016], ["O", 0.3132, 0.291, 0.9056], ["O", 0.1515, 0.4139, 0.9032], ["O", 0.9431, 0.706, 0.8928], ["Sc", 0.8007, 0.0241, 0.8124], ["O", 0.2331, 0.5744, 0.7606], ["O", 0.8231, 0.6685, 0.6606], ["Zr", 0.475, 0.3505, 0.8724], ["O", 0.715, 0.824, 0.8419], ["O", 0.0691, 0.87, 0.8377], ["O", 0.8462, 0.4416, 0.8252], ["O", 0.2044, 0.7292, 0.8044], ["O", 0.8401, 0.2092, 0.7927], ["Zr", 0.2684, 0.3211, 0.7416], ["Zr", 0.5454, 0.6582, 0.6886], ["O", 0.0679, 0.6198, 0.8549], ["Zr", 0.1689, 0.8427, 0.878], ["Zr", 0.4485, 0.1284, 0.7551], ["Sc", 0.028, 0.3896, 0.7663], ["O", 0.8706, 0.407, 0.9057], ["O", 0.9775, 0.0626, 0.8423], ["Sc", 0.3117, 0.3634, 0.8122], ["O", 0.549, 0.9261, 0.9035], ["O", 0.1941, 0.8597, 0.9605], ["O", 0.5016, 0.8106, 0.7122], ["O", 0.6345, 0.3175, 0.7745], ["O", 0.9797, 0.822, 0.7147], ["Zr", 0.8358, 0.501, 0.8679], ["O", 0.7548, 0.4811, 0.7114], ["O", 0.8085, 0.6508, 0.841], ["O", 0.2795, 0.9702, 0.7296], ["O", 0.6711, 0.8467, 0.9632], ["Sc", 0.2022, 0.0362, 0.936], ["O", 0.7897, 0.671, 0.7815], ["O", 0.5011, 0.0003, 0.9643], ["O", 0.5101, 0.4838, 0.6627], ["O", 0.3298, 0.1793, 0.9639], ["O", 0.5838, 0.1459, 0.7182], ["Sc", 0.1765, 0.5232, 0.6914], ["Sc", 0.757, 0.5011, 0.7549], ["O", 0.4374, 0.294, 0.7301], ["Zr", 0.8334, 0.9795, 0.9363], ["O", 0.084, 0.8546, 0.7786], ["Sc", 0.8502, 0.8595, 0.741], ["Zr", 0.9885, 0.1628, 0.6917], ["O", 0.5912, 0.8107, 0.7909], ["O", 0.9633, 0.5499, 0.769], ["O", 0.0059, 0.0009, 0.9615], ["O", 0.5031, 0.9943, 0.6606], ["Zr", 0.1183, 0.2124, 0.876], ["O", 0.8368, 0.672, 0.9631], ["Zr", 0.3398, 0.4672, 0.9334], ["Sc", 0.5228, 0.0565, 0.873], ["O", 0.1599, 0.3492, 0.9619], ["Zr", 0.6288, 0.0088, 0.6945], ["O", 0.5049, 0.4882, 0.8397], ["Sc", 0.6851, 0.24, 0.8114], ["Sc", 0.9799, 0.3346, 0.9323], ["O", 0.4253, 0.6019, 0.8979], ["Zr", 0.9945, 0.6667, 0.8098], ["Zr", 0.7925, 0.5055, 0.9365], ["O", 0.8214, 0.1474, 0.6632], ["O", 0.233, 0.716, 0.9018], ["O", 0.3361, 0.9966, 0.9081], ["O", 0.346, 0.9265, 0.8508], ["O", 0.3487, 0.6479, 0.6626], ["O", 0.8165, 0.0124, 0.7166], ["O", 0.4758, 0.0738, 0.7985], ["O", 0.9424, 0.1504, 0.9063], ["O", 0.3377, 0.1544, 0.6647], ["Zr", 0.6364, 0.6546, 0.8096], ["O", 0.404, 0.8565, 0.7633], ["O", 0.1477, 0.8303, 0.6623], ["Zr", 0.422, 0.8679, 0.8105], ["O", 0.6501, 0.6939, 0.7296], ["O", 0.1506, 0.3067, 0.7813], ["O", 0.0876, 0.9955, 0.8935], ["O", 0.6017, 0.2681, 0.8593], ["Zr", 0.4479, 0.6904, 0.7528], ["Zr", 0.379, 0.8507, 0.9347], ["O", 0.8428, 0.1602, 0.9617], ["O", 0.4551, 0.5198, 0.7814], ["O", 0.919, 0.9797, 0.7821], ["O", 0.0617, 0.3374, 0.7228], ["O", 0.9725, 0.4886, 0.9615], ["O", 0.1803, 0.3857, 0.8454], ["O", 0.4094, 0.7104, 0.8447], ["O", 0.1441, 0.3322, 0.6632], ["O", 0.0086, 0.5083, 0.6625], ["O", 0.7622, 0.8395, 0.9012], ["Sc", 0.9415, 0.6315, 0.6895], ["O", 0.4936, 0.5, 0.9627], ["Zr", 0.892, 0.8456, 0.8662], ["Zr", 0.2288, 0.5725, 0.8682], ["Zr", 0.1738, 0.9831, 0.6934], ["O", 0.1198, 0.6494, 0.7132], ["O", 0.2852, 0.2115, 0.8463], ["O", 0.0164, 0.0176, 0.6632], ["O", 0.3401, 0.6655, 0.9607], ["Sc", 0.5654, 0.3186, 0.692], ["Sc", 0.572, 0.7843, 0.8774], ["O", 0.6788, 0.3195, 0.6591], ["O", 0.6338, 0.0317, 0.8383], ["O", 0.1392, 0.1381, 0.7175]]}, "definitions": "The barrier for holes is the channel's valence edge less the insulator's, and that for electrons is the insulator's conduction edge less the channel's. By our own rule, the glass's valence edge passes over one filled level for every 20 anions, which in oxides usually puts it 0.2 to 0.7 eV under the highest, and with nitrogen can put it further. Its conduction edge passes over up to as many empty levels that are spread over fewer than ten atoms.", "run_times": ["r²SCAN and HSE06 on the channel's crystal (8 atoms): 8 s on 16 vCPUs (Intel Xeon).", "melt, quench and vibrations of the glass with PET-MAD, 6 runs (98 atoms): 1,811 to 2,428 s each on 4 vCPUs (AMD EPYC).", "r²SCAN relaxation of the glass in the DFT code, 6 runs (98 atoms): 125 to 551 s each on 16 vCPUs (AMD EPYC, Intel Xeon).", "levels of the glass in the DFT code, once with HSE06 and twice with dielectric-dependent PBE0, 6 runs (98 atoms): 196 to 336 s each on 16 vCPUs (AMD EPYC, Intel Xeon).", "melt and quench of the insulator on the channel with PET-MAD, 10 runs (278 atoms): 1,213 to 1,682 s each on 16 vCPUs (AMD EPYC).", "r²SCAN relaxation of the stack in the DFT code, 10 runs (374 atoms): 257 to 513 s each on 16 vCPUs (Intel Xeon)."]}